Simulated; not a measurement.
{"formula": "SrPd3Pt2", "space_group": "P6/mmm", "property": "relaxed structure and formation energy", "method": {"name": "r²SCAN", "program": "our DFT code", "known_error": "On alloys and other crystals with few anions or none in our tests, it missed measured formation enthalpies by 0.05 eV per atom and volumes by 1.5% on average. Its competing phases and elements may have used any of our builds. Put on one zero, their energies agreed within 0.13 meV per atom in nine of ten, but about one magnetic run in fifty ended in another state."}, "notes": ["A learned potential took the relaxation's first steps, and DFT finished it. No distortion of lower symmetry was looked for, except any that an order of spins or orbitals brings, so the crystal may be unstable against one.", "The values with spin–orbit coupling rest on a further run, with no atom moved. All the others leave it out. In our tests on six compounds, our DFT code and VASP differed by 0.01 eV per atom on average in the coupling's effect on the formation energy.", "The hull is built from a list of measured and predicted phases of these elements, in the same method. Most of those were relaxed by a learned potential and then loosely by DFT, which in a few left the potential's cell as it was.", "In our tests the cohesive energies of 22 transition metals missed by 0.4 eV per atom on average, and a compound carries its elements' errors in proportion.", "The states at the Fermi level are averaged over about 0.1 eV.", "The formation energy is relative to fcc Sr (ferromagnetic in r²SCAN, unlike the real metal; the moments lower that metal by about 8 meV per Sr atom), fcc Pd (ferromagnetic in r²SCAN, unlike the real metal; the moments lower that metal by about 10 meV per Pd atom) and fcc Pt.", "Our list of phases has no other structure of this formula, so none was compared."], "structure": {"cell": {"a": 5.458, "c": 4.343}, "sites": [["Sr", "1a", 0, 0, 0], ["Pd", "3g", 0.5, 0, 0.5], ["Pt", "2c", "1/3", "2/3", 0]], "relaxed_in": "r²SCAN", "before_relaxation": {"source": "a calculated one from the Open Quantum Materials Database", "space_group": "P6/mmm", "cell": {"a": 5.472, "c": 4.399}, "sites": [["Sr", "1a", 0, 0, 0], ["Pd", "3g", 0.5, 0, 0.5], ["Pt", "2c", "1/3", "2/3", 0]]}}, "values": {"formation_energy_eV_per_atom": -0.428, "energy_above_hull_meV_per_atom": 78, "cohesive_energy_eV_per_atom": 4.67, "band_gap_eV": 0.0, "states_at_fermi_level_per_eV_per_atom": 0.81, "unenhanced_sommerfeld_coefficient_mJ_per_K2_per_mol_of_atoms": 1.9, "density_g_per_cm3": 11.81, "volume_Å3_per_atom": 18.67, "magnetic_order": "none", "formation_energy_with_spin_orbit_eV_per_atom": -0.412, "band_gap_with_spin_orbit_eV": 0.0, "states_at_fermi_level_with_spin_orbit_per_eV_per_atom": 0.84, "dimensions_of_bonding": 3, "is_polar": false, "nearest_neighbours_Å": {"Pd–Pt": 2.68, "Sr–Pt": 3.15}, "neighbours": {"Sr": "6 Pt at 3.15 Å and 12 Pd at 3.49 Å", "Pd": "4 Pt at 2.68 Å, 4 Pd at 2.73 Å and 4 Sr at 3.49 Å [icosahedron]", "Pt": "6 Pd at 2.68 Å, 3 Sr at 3.15 Å and 3 Pt at 3.15 Å"}, "lowest_mixture_of_other_formulas": [{"formula": "Sr2Pd5Pt5", "space_group": "Pmmm", "share_of_atoms": 0.8, "formation_energy_eV_per_atom": -0.537, "structure_is_from": "Alexandria"}, {"formula": "SrPd5", "space_group": "P6/mmm", "share_of_atoms": 0.2, "formation_energy_eV_per_atom": -0.382, "structure_is_from": "the Materials Project"}], "energy_above_that_mixture_meV_per_atom": 78}, "notes_on_the_results": {"notes": ["No lower state came from starting with parallel or opposed spins."]}, "run_times": {"relaxation_and_ground_state": ["The learned potential PET-MAD, first guess at the structure, which DFT may not use (6 atoms): 12 s on 4 vCPUs (AMD EPYC).", "Our DFT code, r²SCAN single point, 13 runs: from 4 s (6 atoms, 392 k-points, light settings) to 16 s (12 atoms, 196 k-points, spin-polarised, light settings) on 4 vCPUs (AMD EPYC), summing to 1.8 min.", "Our DFT code, r²SCAN single point, 4 runs (12 atoms, spin-polarised, light settings): from 10 s (196 k-points) to 23 s (192 k-points) on 16 vCPUs (AMD EPYC), summing to 55 s.", "Our DFT code, r²SCAN relaxation (6 atoms, 441 k-points, 4 steps): 6 s on 4 vCPUs (AMD EPYC).", "Our DFT code, r²SCAN relaxation (6 atoms, 972 k-points, 4 steps): 8 s on 16 vCPUs (Intel Xeon).", "Our DFT code, r²SCAN single point with band energies (6 atoms, 441 k-points, bands at 166 k-points): 8 s on 4 vCPUs (AMD EPYC).", "Our DFT code, r²SCAN single point with density of states (6 atoms, 189 k-points, 1,512-point k-mesh for the density of states): 12 s on 4 vCPUs (AMD EPYC).", "Our DFT code, r²SCAN+SOC single point with density of states (6 atoms, 189 k-points, 1,512-point k-mesh for the density of states): 11 s on 16 vCPUs (AMD EPYC).", "Together these used 30 vCPU-minutes."]}}